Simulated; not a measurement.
{"formula": "In2(O2)F6", "space_group": "Fmmm", "property": "electric field gradients and quadrupole couplings", "method": {"name": "r²SCAN+rVV10", "program": "dft", "known_error": "In our tests on 74 crystals, none a known magnet or with a U, 83 quadrupole couplings lay typically 10% from the measured ones, but small ones can be far off, and in four salts with nearly degenerate d orbitals Fe's Mössbauer splittings were mostly 1.6 to 3 times too large."}, "notes": ["The gradients are for atoms at rest. Vzz is the tensor's principal value of largest size. A coupling is the size of eQVzz/h, for the isotope's tabulated quadrupole moment Q (Stone, IAEA, INDC(NDS)-0833, 2021). A site's number counts its element's sites in the structure's order.", "Spin–orbit coupling is left out, which can move the gradients at and beside In. In our tests it moved some heavy elements' by next to nothing, and Bi's in Bi₂Se₃ by over half.", "The gradients are those of the magnetic state, whose order, uneven filling of the orbitals or slight distortion can give a site a gradient or an asymmetry that the structure's symmetry forbids. Where it makes a site's atoms differ, the largest is given. An NQR line leaves out the hyperfine field of that order, which would split it.", "The remaining notes are on the crystal's structure and ground state.", "Where the moments lie on non-metals, the gap in r²SCAN+rVV10 can be far narrower than a hybrid functional's.", "r²SCAN+rVV10 can choose the wrong magnetic order, or give one to a crystal that really has none."], "caution": "Some of these results are doubtful; see the notes after them.", "structure": {"cell": {"a": 6.527, "b": 8.291, "c": 12.473}, "sites": [["In", "8f", 0.25, 0.25, 0.25], ["O", "8g", 0.0923, 0, 0], ["F", "8d", 0.25, 0, 0.25], ["F", "16m", 0, 0.2431, 0.3545]], "relaxed_in": "r²SCAN+rVV10", "starting_structure": "a calculated one from the Alexandria database"}, "values": {"sites": {"In": {"Vzz_1e21_V_per_m2": -7.38, "asymmetry": 0.82, "Vzz_axis": "along a", "isotope": "115In", "quadrupole_coupling_size_MHz": 138, "highest_NQR_line_MHz": 21.6}, "O": {"Vzz_1e21_V_per_m2": 14.5, "asymmetry": 0.03, "isotope": "17O", "quadrupole_coupling_size_MHz": 8.96, "highest_NQR_line_MHz": 2.69}, "F1": {"Vzz_1e21_V_per_m2": 14.0, "asymmetry": 0.05}, "F2": {"Vzz_1e21_V_per_m2": 8.4, "asymmetry": 0.97}}}, "ground_state": {"method": "r²SCAN+rVV10", "program": "dft", "energy_above_hull_meV_per_atom": 91, "magnetic_order": "ferromagnetic", "kind_of_order_is_decided_in_this_method": false}, "notes_on_the_results": {"notes": ["By Löwdin's projections, In's p orbital along the axis of Vzz holds 0.32 electrons, and the two across it 0.30 each on average. These counts move charge from anions to cations, so they compare only between sites with like neighbours, and to about 0.03 electron. In our tests an imbalance of under 0.2 electron followed the gradient poorly.", "Where the asymmetry is near 1, Vzz's sign and axis say little.", "The remaining notes are on the crystal's structure and ground state.", "The magnetic order is undecided, since the lowest states are too close to rank with confidence."]}, "run_times": {"this_property": ["r²SCAN+rVV10 single point with electric field gradients (10 atoms, 256 k-points, spin-polarised): 13 s on 16 vCPUs (AMD EPYC).", "r²SCAN+rVV10 single point (10 atoms, 256 k-points, spin-polarised): 15 s on 16 vCPUs (AMD EPYC).", "Together these used 7.5 vCPU-minutes."]}}